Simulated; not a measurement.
{"formula": "TiTe3O8", "space_group": "Ia-3", "property": "effective masses", "method": {"name": "r²SCAN without spin–orbit coupling or phonons, as the bare bands' conductivity masses, averaged over each edge's carriers at 300 K", "program": "The DFT code and BoltzTraP2 26.3.1", "known_error": "We have no test on bands as narrow as its holes', whose masses depend strongly on the functional, and whose real carriers often hop as small polarons, while in our tests the electrons' masses of 12 semiconductors were 8% off HSE06's."}, "notes": ["The distance to the next band is the least at one k-point, among the states within 0.1 eV of the edge.", "Spin–orbit coupling on its heavy atoms can change the masses markedly.", "Coordinates of k are in the reciprocal axes of the conventional cell.", "The remaining notes are on the crystal's structure and ground state.", "In a wide-gap oxide of Ti, V, Nb, Ta, Mo or W, the gap in r²SCAN is typically 0 to 15% below the measured edge of absorption, by our tests."], "structure": {"cell": {"a": 11.061}, "sites": [["Ti", "8a", 0, 0, 0], ["Te", "24d", 0.2071, 0, 0.25], ["O", "16c", 0.1721, 0.1721, 0.1721], ["O", "48e", 0.061, 0.1334, 0.599]], "relaxed_in": "r²SCAN", "starting_structure": "a measured one from the Crystallography Open Database"}, "values": {"electron_mass_mₑ": 2.3, "electron_density_of_states_mass_mₑ": 4.6, "effective_density_of_conduction_states_at_300_K_per_cm3": 2.4e+20, "conduction_bottom_at": "Γ", "distance_to_the_next_conduction_band_eV": 0.0, "hole_mass_mₑ": 6.2, "hole_density_of_states_mass_mₑ": 12, "effective_density_of_valence_states_at_300_K_per_cm3": 1e+21, "valence_top_at": "near k = (0.3, 0, 0)", "distance_to_the_next_valence_band_eV": 0.0}, "ground_state": {"method": "r²SCAN", "program": "dft", "energy_above_hull_meV_per_atom": 0, "magnetic_order": "none"}, "notes_on_the_results": {"notes": ["Three bands meet at the conduction bottom.", "The valence band comes within 0.02 eV of its top at Γ too."]}, "run_times": {"this_property": ["r²SCAN single point with band energies, 5 runs (48 atoms, 3×3×3 k-mesh): from 17 s (bands at 11 k-points) to 2.5 min (bands at 320 k-points) on 16 vCPUs (AMD EPYC), summing to 7.7 min.", "r²SCAN single point with band energies (48 atoms, 3×3×3 k-mesh, bands at 1 k-point): 25 s on 4 vCPUs (AMD EPYC).", "BoltzTraP2, band interpolation and Boltzmann transport (48 atoms, 22 bands, 190 irreducible k-points): 8 s on 4 vCPUs (AMD EPYC).", "Together these used 2.1 vCPU-hours."]}}